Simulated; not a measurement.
{"formula": "Ga5P3Te2S", "space_group": "Pmm2", "property": "band gap under pressure", "method": {"name": "r²SCAN, from cells of slightly less and more volume with the shape and atoms relaxed, at 0 K", "program": "dft", "known_error": "In our tests of r²SCAN on nine mostly stiff crystals without moments, the gap's dE/d ln V was on average 1.0 eV from the measured one and its dE/dP 7 meV per GPa, though a soft crystal's error per GPa can be many times that."}, "notes": ["The slopes leave out spin–orbit coupling, which can change them."], "caution": "Some of these results are doubtful; see the notes after them.", "values": {"gap_slope_with_pressure_meV_per_GPa": 22.0, "gap_slope_with_log_volume_eV": -1.31, "least_direct_gap_slope_with_log_volume_eV": null, "hydrostatic_bulk_modulus_GPa": 59.4}, "structure": {"cell": {"a": 3.966, "b": 11.694, "c": 5.599}, "sites": [["Ga", "1a", 0, 0, 0], ["Ga", "2g", 0, 0.3396, 0.0405], ["Ga", "2h", 0.5, 0.1565, 0.4978], ["P", "1c", 0.5, 0, 0.7597], ["P", "2g", 0, 0.1634, 0.2579], ["Te", "2h", 0.5, 0.3485, 0.7338], ["S", "1b", 0, 0.5, 0.2634]], "relaxed_in": "r²SCAN", "starting_structure": "a calculated one, made by putting other elements into a structure from the Materials Project or the Crystallography Open Database and relaxing it with the learned potential PET-OMat"}, "ground_state": {"method": "r²SCAN", "program": "dft", "energy_above_hull_meV_per_atom": 46, "band_gap_eV": 1.17, "band_gap_with_spin_orbit_eV": 1.09, "magnetic_order": "none"}, "notes_on_the_results": {"notes": ["With 2% less and more volume (steps of 0.02 in ln V), and the shape and atoms relaxed, the pressure changes by +1.24 and −1.13 GPa, which is a bulk modulus of 59.4 GPa. Each 1% of volume changes a by 0.32%, b by 0.27% and c by 0.40%.", "The r²SCAN gap changes by +26 meV when squeezed and by −27 meV when stretched, so dE/d ln V is −1.31 eV and dE/dP is 22.0 meV per GPa.", "The least direct gap changes by +25 meV when squeezed and by −50 meV when stretched. Those make no single slope. The squeezed side alone gives a dE/d ln V of −1.25 eV and the stretched side −2.52, and neither counts as a result.", "The remaining notes are on the crystal's structure and ground state.", "Without spin–orbit coupling, a narrow gap in r²SCAN of a compound of Sb, Te, Hg or Tl can be too wide as well as too narrow."]}, "run_times": {"this_property": ["r²SCAN relaxation in a fixed cell, 6 runs (11 atoms, 140 k-points): from 12 s (3 steps) to 22 s (6 steps) on 16 vCPUs (AMD EPYC), summing to 1.7 min.", "r²SCAN single point with band energies, 3 runs (11 atoms, 32 k-points, bands at 36 k-points): 16 to 20 s each on 4 vCPUs (AMD EPYC), summing to 55 s.", "Together these used 31 vCPU-minutes."]}}